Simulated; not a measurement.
{"formula": "Pd3AuAl2", "space_group": "P2_1/m", "property": "relaxed structure and formation energy", "method": {"name": "r²SCAN", "program": "dft", "known_error": "On alloys and other crystals with few anions or none in our tests, it missed measured formation enthalpies by 0.05 eV per atom and volumes by 1.5% on average. Its competing phases and elements may have used any of our builds. Put on one zero, their energies agreed within 0.13 meV per atom in nine of ten, but about one magnetic run in fifty ended in another state."}, "notes": ["A learned potential took the relaxation's first steps, and DFT finished it. No distortion of lower symmetry was looked for, except any that an order of spins or orbitals brings, so the crystal may be unstable against one.", "The values with spin–orbit coupling rest on a further run, with no atom moved. All the others leave it out.", "The hull is built from a list of measured and predicted phases of these elements, in the same method. Most of those were relaxed by a learned potential and then loosely by DFT, which in a few left the potential's cell as it was.", "In our tests the cohesive energies of 22 transition metals missed by 0.4 eV per atom on average, and a compound carries its elements' errors in proportion.", "The states at the Fermi level are averaged over about 0.1 eV.", "A label such as Pd1 counts that element's sites, in the structure's order.", "The formation energy is relative to fcc Pd (ferromagnetic in r²SCAN, unlike the real metal; the moments lower that metal by about 10 meV per Pd atom), fcc Au and fcc Al.", "Our list of phases has no other structure of this formula, so none was compared."], "values": {"formation_energy_eV_per_atom": -0.742, "energy_above_hull_meV_per_atom": 0, "cohesive_energy_eV_per_atom": 4.56, "band_gap_eV": 0.0, "states_at_fermi_level_per_eV_per_atom": 0.22, "unenhanced_sommerfeld_coefficient_mJ_per_K2_per_mol_of_atoms": 0.51, "density_g_per_cm3": 10.66, "volume_Å3_per_atom": 14.8, "magnetic_order": "none", "formation_energy_with_spin_orbit_eV_per_atom": -0.745, "band_gap_with_spin_orbit_eV": 0.0, "states_at_fermi_level_with_spin_orbit_per_eV_per_atom": 0.22, "dimensions_of_bonding": 3, "is_polar": false, "nearest_neighbours_Å": {"Pd–Al": 2.49, "Au–Al": 2.64}, "neighbours": {"Pd1": "5 Al (2 at 2.55, 1 at 2.58 and 2 at 2.79 Å), 2 Au at 2.82 Å and 6 Pd at 2.84 to 2.99 Å", "Pd2": "5 Al (4 at 2.49 to 2.61 and 1 at 3.05 Å), 3 Au (2 at 2.80 and 1 at 3.00 Å) and 5 Pd (1 at 2.90, 2 at 2.94 and 2 at 2.99 Å)", "Pd3": "5 Al at 2.56 to 2.91 Å, 5 Pd (2 at 2.84, 2 at 2.90 and 1 at 2.98 Å) and 3 Au (1 at 2.89 and 2 at 2.96 Å)", "Au": "5 Al (2 at 2.64, 1 at 2.71 and 2 at 2.92 Å) and 8 Pd at 2.80 to 3.00 Å", "Al1": "8 Pd at 2.55 to 2.91 Å and 2 Au at 2.92 Å", "Al2": "7 Pd at 2.49 to 3.05 Å and 3 Au (2 at 2.64 and 1 at 2.71 Å)"}, "shortest_distances_of_other_pairs_Å": {"Al–Al": 3.35, "Au–Au": 3.91}, "lowest_mixture_of_other_formulas": [{"formula": "Pd2AuAl", "space_group": "P4/mmm", "share_of_atoms": 0.667, "formation_energy_eV_per_atom": -0.635, "structure_is_from": "Alexandria"}, {"formula": "PdAl", "space_group": "P2_13", "share_of_atoms": 0.333, "formation_energy_eV_per_atom": -0.926, "structure_is_from": "the Materials Project"}], "energy_above_that_mixture_meV_per_atom": -10}, "structure": {"cell": {"a": 5.473, "b": 4.11, "c": 7.895, "beta": 90.6}, "sites": [["Pd", "2e", 0.0465, 0.25, 0.2058], ["Pd", "2e", 0.1695, 0.25, 0.5641], ["Pd", "2e", 0.661, 0.25, 0.9361], ["Au", "2e", 0.5476, 0.25, 0.2925], ["Al", "2e", 0.1882, 0.25, 0.8947], ["Al", "2e", 0.7218, 0.25, 0.6156]], "relaxed_in": "r²SCAN", "before_relaxation": {"source": "a guess, made by putting other elements into another crystal's structure, and relaxing or resizing it with learned potentials", "space_group": "P2_1/m", "cell": {"a": 5.455, "b": 4.119, "c": 7.91, "beta": 90.5}, "sites": [["Pd", "2e", 0.0448, 0.25, 0.2141], ["Pd", "2e", 0.1704, 0.25, 0.567], ["Pd", "2e", 0.665, 0.25, 0.9346], ["Au", "2e", 0.5453, 0.25, 0.2873], ["Al", "2e", 0.1766, 0.25, 0.9015], ["Al", "2e", 0.7125, 0.25, 0.611]]}}, "notes_on_the_results": {"notes": ["The relaxed crystal is itself among the listed phases, one built by analogy with a form of Pd₃Ag₂Au.", "No lower state came from starting with parallel spins."]}, "run_times": {"relaxation_and_ground_state": ["The learned potential PET-MAD, first guess at the structure, which DFT may not use (12 atoms): 16 s on 4 vCPUs (AMD EPYC).", "r²SCAN single point, 2 runs (12 atoms): 15 s (180 k-points, light settings) and 18 s (48 k-points, spin-polarised) on 4 vCPUs (AMD EPYC).", "r²SCAN single point, 3 runs (12 atoms): from 8 s (180 k-points, spin-polarised, light settings) to 12 s (504 k-points) on 16 vCPUs (AMD EPYC), summing to 30 s.", "r²SCAN relaxation, 2 runs (12 atoms): 17 s (504 k-points, 4 steps) and 18 s (224 k-points, 6 steps) on 16 vCPUs (AMD EPYC).", "r²SCAN single point with band energies (12 atoms, 252 k-points, bands at 326 k-points): 16 s on 16 vCPUs (AMD EPYC).", "r²SCAN single point with density of states (12 atoms, 108 k-points, 864-point k-mesh for the density of states): 14 s on 16 vCPUs (AMD EPYC).", "r²SCAN+SOC single point with density of states (12 atoms, 108 k-points, 864-point k-mesh for the density of states): 38 s on 16 vCPUs (AMD EPYC).", "Together these used 39 vCPU-minutes."]}}